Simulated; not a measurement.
{"formula": "CaPd4Ag", "space_group": "F-43m", "property": "surface energy and work function", "of": {"face": "(1 0 0)", "termination": "half a plane of Ag, with 2 Pd at 0.94 Å beneath it as cut"}, "method": {"name": "r²SCAN on a slab", "program": "dft", "known_error": "In our r²SCAN tests, work functions were 0.2 eV too low on average and up to 0.7 (37 faces of 16 crystals), and five elements' mean surface energies within 21% of measurement; compounds' are untested."}, "notes": ["The surface stress is rough: in our test on one face of a metal, it went from 0.8 to 1.9 N/m with the mesh and the thickness.", "The cut leaves half of one plane on each side, and a face that ends in a whole plane can have very different values.", "The cut breaks 21.3 Pd–Ag (3.11 Å), 14.2 Ca–Pd (3.11 Å), 14.2 Pd–Pd (2.66 Å) and 7.1 Ca–Ag (3.25 Å) bonds per nm², for the two new faces together.", "The slab is bare and stoichiometric. A learned potential (PET-OMat) chose its cut and starting positions, from which r²SCAN relaxed it. A reconstruction may have been missed, and no other thickness was tried."], "values": {"surface_energy_J_per_m2": 1.3, "work_function_eV": 4.48, "tensile_surface_stress_averaged_over_directions_N_per_m": 0.8, "outer_atoms_move_out_from_slab_middle_A": {"Ag": -0.43}}, "structure": {"cell": {"a": 7.505}, "sites": [["Ca", "4a", 0, 0, 0], ["Pd", "16e", 0.6246, 0.6246, 0.6246], ["Ag", "4c", 0.25, 0.25, 0.25]], "relaxed_in": "r²SCAN", "starting_structure": "a calculated one from the Alexandria database", "slab": {"atoms": 48, "thickness_A": 15.0, "surface_cell": {"a": 7.51, "b": 7.51, "gamma": 90.0}}}, "ground_state": {"method": "r²SCAN", "program": "dft", "energy_above_hull_meV_per_atom": 16, "magnetic_order": "none"}, "notes_on_the_results": {"notes": ["Another cut of this face gives 1.36 J/m², as the mean of its two sides."]}, "run_times": {"this_property": ["The learned potential PET-OMat, first guess at the structure, which DFT may not use (6 atoms): 11 s on 4 vCPUs (AMD EPYC).", "The learned potential PET-OMat, screening and relaxations of candidate slabs, 3 runs (at most 112 atoms): from 41 s (1 face) to 2.1 min (7 faces) on 16 vCPUs, summing to 3.5 min.", "r²SCAN relaxation in a fixed cell, 6 runs (cell with vacuum, 4 steps): from 15 s (24 atoms, 49 k-points) to 4.5 min (60 atoms, 20 k-points) on 16 vCPUs, summing to 7.8 min.", "r²SCAN single point, 9 runs: from 16 s (24 atoms, 121 k-points, cell with vacuum) to 11 min (60 atoms, 48 k-points, cell with vacuum) on 16 vCPUs, summing to 22 min.", "r²SCAN single point, 3 runs (6 atoms): from 1.9 min (1,815 k-points) to 3.9 min (2,200 k-points) on 4 vCPUs (Intel Xeon), summing to 8.2 min.", "Together these used 9.5 vCPU-hours.", "These runs were for 6 cuts of its faces together."]}}